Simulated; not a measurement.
{"formula": "Pd5Sn", "space_group": "Cmme", "property": "Bader charges", "method": {"name": "r²SCAN, with Bader's analysis of the density", "program": "our DFT code", "known_error": "In our tests on over 100 crystals, our DFT code's and VASP's mean charges of an element differed by 0.01 e in the median, and by about 0.3 e at most, in perchlorates, where our DFT code's match a calculation with all the electrons."}, "notes": ["Sites are numbered by element in the order of the structure's list, and are given only where an element's atoms differ by 0.05 e or more.", "A Bader charge is not an oxidation state: in a salt it's usually smaller, and in an alloy it also counts how the atoms share the space.", "Our own script averages the atoms' charges, and gives any maximum of the density on a bond between two like atoms of a non-metal or metalloid to those atoms.", "Electrons between the atoms, as in an electride, count as an atom's unless the density has a maximum there.", "The values leave out spin–orbit coupling."], "values": {"mean_charges_e": {"Pd": -0.18, "Sn": 0.89}, "charges_of_unlike_sites_e": {"Pd1": -0.26, "Pd2": -0.19, "Pd3": -0.11, "Pd4": -0.16}, "mean_basin_volumes_Å3": {"Pd": 15.7, "Sn": 15.2}}, "structure": {"cell": {"a": 5.687, "b": 7.662, "c": 8.607}, "sites": [["Pd", "4a", 0.25, 0, 0], ["Pd", "4g", 0, 0.25, 0.1687], ["Pd", "4g", 0, 0.25, 0.4987], ["Pd", "8l", 0.25, 0, 0.3345], ["Sn", "4g", 0, 0.25, 0.8267]], "relaxed_in": "r²SCAN", "starting_structure": "a calculated one, made by putting other elements into a structure from the Materials Project or the Crystallography Open Database and relaxing it with the learned potential PET-OMat"}, "ground_state": {"method": "r²SCAN", "program": "our DFT code", "energy_above_hull_meV_per_atom": 0, "magnetic_order": "none"}, "run_times": {"this_property": ["Our DFT code, r²SCAN single point with Bader charges (12 atoms, 486 k-points): 16 s on 16 vCPUs (AMD EPYC)."]}}